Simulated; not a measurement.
{"material": "amorphous La₀.₇Si₀.₃O₁.₂N₀.₃ on GaN", "family": "amorphous insulators on GaN and silicon carbide", "design": {"channel": "GaN", "host": "La", "guest": "Si", "share": 0.3, "nitrogen": 0.2}, "what": "one periodic stack of amorphous La₀.₇Si₀.₃O₁.₂N₀.₃ and GaN(0001), with two interfaces", "formula": "Ga120La28H18N134O54Si12", "method": "Quenched from the melt with the learned potential PET-MAD, and partly relaxed in r²SCAN with the channel's inner planes held. The barriers use this stack's line-up, HSE06 edges for the channel, and dielectric-dependent PBE0 edges for the vibrating glass. The channel is two mirrored halves, whose backs are capped with hydrogen and face each other across a gap.", "check_against_measurements": {"summary": "Barriers for holes were compared with 18 photoemission values from three groups, mostly of simple oxides on GaN. A change of insulator within one group's values was 0.63 eV off, against 1.03 eV for predicting no change, but among the metal oxides alone it was hardly better than predicting no change. Barriers for electrons failed the same check (1.6 eV off, no better than no change), and oxynitrides, the interface's own dipole and the other properties are unchecked.", "properties": {"barrier for holes": {"bar": "missed, with an error in a change of 0.63 eV, where 0.5 was allowed and predicting no change gives 1.03", "least_change_taken_as_resolved": "0.65 eV"}}, "failed": {"barrier for electrons": "an error in a change of 1.63 eV, against a bar of 0.50 and 1.60 for predicting no change"}}, "known_limit": "Against 12 measured cases on GaN and SiC, ten of this method's conduction edges were within about 0.8 eV, as often high as low. MgO's was about 3 eV too low, and that of an oxide of Al and Ti 1.5 eV too high. So a change in the barrier for electrons between insulators was no better than predicting none.", "caveats": ["By our own rule, a cell is partly crystallised if its cations' strongest Bragg peak is over half a perfect crystal's. Glassy ones have 0.15 to 0.4 of it, and some lie between.", "The hybrid's gaps of these glasses can miss those of real films by about 2 eV either way. Silica's is 9.9 eV against a measured 8.9 (Afanas'ev and Stesmans, 2000), and MgO's barriers on GaN are 2.3 eV for holes and 0.1 for electrons, against a measured 1.2 and 2.8 (Supardan and colleagues, 2019)."], "against_photoemission": "This very pair wasn't compared. In the check's La₂O₃ on GaN, the barrier for holes is 0.97 eV below one group's measured value. Nitrogen moves the valence edge, and this design may miss by another amount.", "quench_ps": 13.8, "partly_crystallised": false, "strongest_bragg_peak_of_the_cations": 0.189, "barriers_ev": {"electrons": 1.775, "holes": -0.269}, "r2scan_gap_at_one_k_point_ev": 1.16, "largest_force_left_ev_angstrom": 0.151, "structure_from_learned_potential": {"lattice_angstrom": [[9.567, 5.524, 0.0], [-9.567, 5.524, 0.0], [0.0, 0.0, 46.273]], "sites_fractional": [["Ga", 0.9999, 0.503, 0.6056], ["Ga", 0.1731, 0.8396, 0.6056], ["Ga", 0.9914, 0.0158, 0.6063], ["Ga", 0.1735, 0.3441, 0.6076], ["Ga", 0.3361, 0.6697, 0.6103], ["Ga", 0.3382, 0.1676, 0.6044], ["Ga", 0.498, 0.4964, 0.6053], ["Ga", 0.6645, 0.8326, 0.597], ["Ga", 0.5085, 0.0071, 0.6073], ["Ga", 0.6706, 0.3347, 0.6075], ["Ga", 0.8442, 0.6792, 0.6078], ["Ga", 0.8421, 0.1562, 0.6064], ["N", 0.169, 0.6693, 0.5929], ["N", 0.3401, 0.0025, 0.5916], ["N", 0.1702, 0.1732, 0.5938], ["N", 0.3375, 0.5081, 0.5926], ["N", 0.4994, 0.8366, 0.5923], ["N", 0.5047, 0.3339, 0.5915], ["N", 0.6696, 0.6665, 0.5934], ["N", 0.8282, 0.9945, 0.5873], ["N", 0.6783, 0.1697, 0.5937], ["N", 0.8326, 0.5064, 0.5934], ["N", 0.0072, 0.8485, 0.5939], ["N", 0.0018, 0.3342, 0.593], ["Ga", 0.1674, 0.6667, 0.5507], ["Ga", 0.3342, 0.0001, 0.5498], ["Ga", 0.1673, 0.1679, 0.5506], ["Ga", 0.3332, 0.5014, 0.5506], ["Ga", 0.4969, 0.8335, 0.5496], ["Ga", 0.5011, 0.3332, 0.5498], ["Ga", 0.6674, 0.6645, 0.5495], ["Ga", 0.8343, 0.0011, 0.5469], ["Ga", 0.6684, 0.1669, 0.5509], ["Ga", 0.8329, 0.5004, 0.5507], ["Ga", 0.0012, 0.8356, 0.5507], ["Ga", 0.0004, 0.3335, 0.5506], ["N", 0.0, 0.5, 0.5364], ["N", 0.1667, 0.8333, 0.5364], ["N", 0.0, 0.0, 0.5364], ["N", 0.1667, 0.3333, 0.5364], ["N", 0.3333, 0.6667, 0.5364], ["N", 0.3333, 0.1667, 0.5364], ["N", 0.5, 0.5, 0.5364], ["N", 0.6667, 0.8333, 0.5364], ["N", 0.5, 0.0, 0.5364], ["N", 0.6667, 0.3333, 0.5364], ["N", 0.8333, 0.6667, 0.5364], ["N", 0.8333, 0.1667, 0.5364], ["Ga", 0.0, 0.5, 0.4941], ["Ga", 0.1667, 0.8333, 0.4941], ["Ga", 0.0, 0.0, 0.4941], ["Ga", 0.1667, 0.3333, 0.4941], ["Ga", 0.3333, 0.6667, 0.4941], ["Ga", 0.3333, 0.1667, 0.4941], ["Ga", 0.5, 0.5, 0.4941], ["Ga", 0.6667, 0.8333, 0.4941], ["Ga", 0.5, 0.0, 0.4941], ["Ga", 0.6667, 0.3333, 0.4941], ["Ga", 0.8333, 0.6667, 0.4941], ["Ga", 0.8333, 0.1667, 0.4941], ["N", 0.1667, 0.6667, 0.4803], ["N", 0.3333, 1.0, 0.4803], ["N", 0.1667, 0.1667, 0.4803], ["N", 0.3333, 0.5, 0.4803], ["N", 0.5, 0.8333, 0.4803], ["N", 0.5, 0.3333, 0.4803], ["N", 0.6667, 0.6667, 0.4803], ["N", 0.8333, 1.0, 0.4803], ["N", 0.6667, 0.1667, 0.4803], ["N", 0.8333, 0.5, 0.4803], ["N", 0.0, 0.8333, 0.4803], ["N", 1.0, 0.3333, 0.4803], ["Ga", 0.1667, 0.6667, 0.438], ["Ga", 0.3333, 1.0, 0.438], ["Ga", 0.1667, 0.1667, 0.438], ["Ga", 0.3333, 0.5, 0.438], ["Ga", 0.5, 0.8333, 0.438], ["Ga", 0.5, 0.3333, 0.438], ["Ga", 0.6667, 0.6667, 0.438], ["Ga", 0.8333, 1.0, 0.438], ["Ga", 0.6667, 0.1667, 0.438], ["Ga", 0.8333, 0.5, 0.438], ["Ga", 0.0, 0.8333, 0.438], ["Ga", 1.0, 0.3333, 0.438], ["N", 0.0, 0.5, 0.4241], ["N", 0.1667, 0.8333, 0.4241], ["N", 0.0, 0.0, 0.4241], ["N", 0.1667, 0.3333, 0.4241], ["N", 0.3333, 0.6667, 0.4241], ["N", 0.3333, 0.1667, 0.4241], ["N", 0.5, 0.5, 0.4241], ["N", 0.6667, 0.8333, 0.4241], ["N", 0.5, 0.0, 0.4241], ["N", 0.6667, 0.3333, 0.4241], ["N", 0.8333, 0.6667, 0.4241], ["N", 0.8333, 0.1667, 0.4241], ["Ga", 0.0, 0.5, 0.3818], ["Ga", 0.1667, 0.8333, 0.3818], ["Ga", 0.0, 0.0, 0.3818], ["Ga", 0.1667, 0.3333, 0.3818], ["Ga", 0.3333, 0.6667, 0.3818], ["Ga", 0.3333, 0.1667, 0.3818], ["Ga", 0.5, 0.5, 0.3818], ["Ga", 0.6667, 0.8333, 0.3818], ["Ga", 0.5, 0.0, 0.3818], ["Ga", 0.6667, 0.3333, 0.3818], ["Ga", 0.8333, 0.6667, 0.3818], ["Ga", 0.8333, 0.1667, 0.3818], ["N", 0.1667, 0.6667, 0.368], ["N", 0.3333, 1.0, 0.368], ["N", 0.1667, 0.1667, 0.368], ["N", 0.3333, 0.5, 0.368], ["N", 0.5, 0.8333, 0.368], ["N", 0.5, 0.3333, 0.368], ["N", 0.6667, 0.6667, 0.368], ["N", 0.8333, 1.0, 0.368], ["N", 0.6667, 0.1667, 0.368], ["N", 0.8333, 0.5, 0.368], ["N", 0.0, 0.8333, 0.368], ["N", 1.0, 0.3333, 0.368], ["H", 0.3333, 1.0, 0.346], ["H", 0.1667, 0.1667, 0.346], ["H", 0.3333, 0.5, 0.346], ["H", 0.5, 0.8333, 0.346], ["H", 0.6667, 0.6667, 0.346], ["H", 0.6667, 0.1667, 0.346], ["H", 0.8333, 0.5, 0.346], ["H", 0.0, 0.8333, 0.346], ["H", 1.0, 0.3333, 0.346], ["Ga", 0.993, 0.4991, 1.0], ["Ga", 0.1689, 0.8304, 0.0017], ["Ga", 0.9995, 0.994, 0.0024], ["Ga", 0.1716, 0.3344, 0.9989], ["Ga", 0.3328, 0.6611, 0.0011], ["Ga", 0.3323, 0.1624, 0.9995], ["Ga", 0.5082, 0.5008, 1.0], ["Ga", 0.6658, 0.8303, 0.0012], ["Ga", 0.5004, 0.9936, 0.0021], ["Ga", 0.657, 0.3194, 0.0005], ["Ga", 0.8347, 0.6684, 0.0041], ["Ga", 0.8368, 0.1682, 0.9996], ["N", 0.1651, 0.661, 0.0137], ["N", 0.3355, 0.999, 0.0138], ["N", 0.1669, 0.1651, 0.0129], ["N", 0.338, 0.497, 0.0134], ["N", 0.4976, 0.8273, 0.0156], ["N", 0.4968, 0.3279, 0.0137], ["N", 0.6685, 0.6677, 0.0154], ["N", 0.8341, 0.9994, 0.0134], ["N", 0.6672, 0.1617, 0.0142], ["N", 0.8228, 0.4919, 0.0137], ["N", 0.0036, 0.8318, 0.0165], ["N", 0.0043, 0.3359, 0.0131], ["Ga", 0.1664, 0.6657, 0.0562], ["Ga", 0.3338, 0.0003, 0.0563], ["Ga", 0.1674, 0.1671, 0.0559], ["Ga", 0.334, 0.4994, 0.0559], ["Ga", 0.4995, 0.8323, 0.057], ["Ga", 0.4996, 0.3328, 0.0561], ["Ga", 0.6663, 0.667, 0.057], ["Ga", 0.8331, 0.0, 0.0561], ["Ga", 0.6672, 0.1663, 0.0565], ["Ga", 0.8318, 0.4983, 0.0564], ["Ga", 0.0009, 0.8336, 0.0577], ["Ga", 0.0011, 0.3339, 0.0557], ["N", 0.0, 0.5, 0.07], ["N", 0.1667, 0.8333, 0.07], ["N", 0.0, 0.0, 0.07], ["N", 0.1667, 0.3333, 0.07], ["N", 0.3333, 0.6667, 0.07], ["N", 0.3333, 0.1667, 0.07], ["N", 0.5, 0.5, 0.07], ["N", 0.6667, 0.8333, 0.07], ["N", 0.5, 0.0, 0.07], ["N", 0.6667, 0.3333, 0.07], ["N", 0.8333, 0.6667, 0.07], ["N", 0.8333, 0.1667, 0.07], ["Ga", 0.0, 0.5, 0.1123], ["Ga", 0.1667, 0.8333, 0.1123], ["Ga", 0.0, 0.0, 0.1123], ["Ga", 0.1667, 0.3333, 0.1123], ["Ga", 0.3333, 0.6667, 0.1123], ["Ga", 0.3333, 0.1667, 0.1123], ["Ga", 0.5, 0.5, 0.1123], ["Ga", 0.6667, 0.8333, 0.1123], ["Ga", 0.5, 0.0, 0.1123], ["Ga", 0.6667, 0.3333, 0.1123], ["Ga", 0.8333, 0.6667, 0.1123], ["Ga", 0.8333, 0.1667, 0.1123], ["N", 0.1667, 0.6667, 0.1261], ["N", 0.3333, 1.0, 0.1261], ["N", 0.1667, 0.1667, 0.1261], ["N", 0.3333, 0.5, 0.1261], ["N", 0.5, 0.8333, 0.1261], ["N", 0.5, 0.3333, 0.1261], ["N", 0.6667, 0.6667, 0.1261], ["N", 0.8333, 1.0, 0.1261], ["N", 0.6667, 0.1667, 0.1261], ["N", 0.8333, 0.5, 0.1261], ["N", 0.0, 0.8333, 0.1261], ["N", 1.0, 0.3333, 0.1261], ["Ga", 0.1667, 0.6667, 0.1684], ["Ga", 0.3333, 1.0, 0.1684], ["Ga", 0.1667, 0.1667, 0.1684], ["Ga", 0.3333, 0.5, 0.1684], ["Ga", 0.5, 0.8333, 0.1684], ["Ga", 0.5, 0.3333, 0.1684], ["Ga", 0.6667, 0.6667, 0.1684], ["Ga", 0.8333, 1.0, 0.1684], ["Ga", 0.6667, 0.1667, 0.1684], ["Ga", 0.8333, 0.5, 0.1684], ["Ga", 0.0, 0.8333, 0.1684], ["Ga", 1.0, 0.3333, 0.1684], ["N", 0.0, 0.5, 0.1822], ["N", 0.1667, 0.8333, 0.1822], ["N", 0.0, 0.0, 0.1822], ["N", 0.1667, 0.3333, 0.1822], ["N", 0.3333, 0.6667, 0.1822], ["N", 0.3333, 0.1667, 0.1822], ["N", 0.5, 0.5, 0.1822], ["N", 0.6667, 0.8333, 0.1822], ["N", 0.5, 0.0, 0.1822], ["N", 0.6667, 0.3333, 0.1822], ["N", 0.8333, 0.6667, 0.1822], ["N", 0.8333, 0.1667, 0.1822], ["Ga", 0.0, 0.5, 0.2245], ["Ga", 0.1667, 0.8333, 0.2245], ["Ga", 0.0, 0.0, 0.2245], ["Ga", 0.1667, 0.3333, 0.2245], ["Ga", 0.3333, 0.6667, 0.2245], ["Ga", 0.3333, 0.1667, 0.2245], ["Ga", 0.5, 0.5, 0.2245], ["Ga", 0.6667, 0.8333, 0.2245], ["Ga", 0.5, 0.0, 0.2245], ["Ga", 0.6667, 0.3333, 0.2245], ["Ga", 0.8333, 0.6667, 0.2245], ["Ga", 0.8333, 0.1667, 0.2245], ["N", 0.1667, 0.6667, 0.2383], ["N", 0.3333, 1.0, 0.2383], ["N", 0.1667, 0.1667, 0.2383], ["N", 0.3333, 0.5, 0.2383], ["N", 0.5, 0.8333, 0.2383], ["N", 0.5, 0.3333, 0.2383], ["N", 0.6667, 0.6667, 0.2383], ["N", 0.8333, 1.0, 0.2383], ["N", 0.6667, 0.1667, 0.2383], ["N", 0.8333, 0.5, 0.2383], ["N", 0.0, 0.8333, 0.2383], ["N", 1.0, 0.3333, 0.2383], ["H", 0.3333, 1.0, 0.2604], ["H", 0.1667, 0.1667, 0.2604], ["H", 0.3333, 0.5, 0.2604], ["H", 0.5, 0.8333, 0.2604], ["H", 0.6667, 0.6667, 0.2604], ["H", 0.6667, 0.1667, 0.2604], ["H", 0.8333, 0.5, 0.2604], ["H", 0.0, 0.8333, 0.2604], ["H", 1.0, 0.3333, 0.2604], ["Si", 0.4711, 0.8299, 0.7579], ["O", 0.9547, 0.4993, 0.9609], ["O", 0.5165, 0.7276, 0.7416], ["La", 0.3145, 0.6157, 0.7011], ["O", 0.6155, 0.3044, 0.8206], ["O", 0.6641, 0.499, 0.7575], ["O", 0.2282, 0.4535, 0.7406], ["O", 0.0076, 0.8162, 0.9161], ["O", 0.1882, 0.3703, 0.6474], ["O", 0.4913, 0.4773, 0.6443], ["Si", 0.9167, 0.4345, 0.8721], ["La", 0.0188, 0.6626, 0.679], ["O", 0.214, 0.2483, 0.7769], ["N", 0.988, 0.6911, 0.7737], ["La", 0.2144, 0.5437, 0.8451], ["O", 0.8707, 0.1431, 0.8064], ["La", 0.8505, 0.7522, 0.7414], ["La", 0.6793, 0.3312, 0.7274], ["O", 0.0696, 0.5137, 0.7061], ["O", 0.9373, 0.9987, 0.7511], ["O", 0.7586, 0.8497, 0.6941], ["O", 0.6444, 0.3005, 0.6473], ["La", 0.3028, 0.9793, 0.8757], ["O", 0.8018, 0.3372, 0.8978], ["Si", 0.5012, 0.1677, 0.661], ["La", 0.7828, 0.5352, 0.8021], ["N", 0.3754, 0.4952, 0.8089], ["O", 0.6712, 0.5876, 0.842], ["N", 0.8548, 0.3552, 0.7798], ["La", 0.0393, 0.3987, 0.9333], ["N", 0.4952, 0.8573, 0.7939], ["O", 0.9801, 0.4946, 0.6449], ["La", 0.609, 0.3899, 0.8668], ["O", 0.0713, 0.5128, 0.8876], ["O", 0.8053, 0.903, 0.848], ["La", 0.4454, 0.49, 0.7561], ["O", 0.4566, 0.4994, 0.7043], ["N", 0.1927, 0.9647, 0.7843], ["La", 0.5955, 0.729, 0.8226], ["O", 0.202, 0.8482, 0.6462], ["La", 0.692, 0.0964, 0.9249], ["O", 0.8673, 0.5437, 0.8633], ["Si", 0.2238, 0.3464, 0.8043], ["O", 0.1502, 0.8277, 0.9625], ["Si", 0.929, 0.3131, 0.8068], ["Si", 0.1088, 0.8007, 0.7991], ["La", 0.8815, 0.7654, 0.8711], ["O", 0.3084, 0.7701, 0.7476], ["O", 0.8102, 0.1928, 0.708], ["Si", 0.0126, 0.8251, 0.9507], ["O", 0.0101, 0.9668, 0.9623], ["O", 0.5629, 0.9862, 0.7432], ["La", 0.0182, 0.2233, 0.7408], ["O", 0.6162, 0.2688, 0.9583], ["O", 0.2754, 0.3659, 0.8872], ["La", 0.9724, 0.9778, 0.7987], ["O", 0.0884, 0.1915, 0.6968], ["O", 0.3559, 0.6721, 0.9604], ["N", 0.914, 0.09, 0.6399], ["O", 0.9351, 0.1663, 0.9089], ["La", 0.7565, 0.5047, 0.9364], ["La", 0.6286, 0.1223, 0.7934], ["La", 0.4703, 0.5518, 0.9225], ["O", 0.0642, 0.866, 0.7085], ["Si", 0.3488, 0.8559, 0.6582], ["O", 0.4999, 0.3431, 0.9173], ["O", 0.0177, 0.8095, 0.8278], ["O", 0.3368, 0.1605, 0.9583], ["O", 0.8445, 0.1911, 0.9605], ["O", 0.5044, 0.9636, 0.9625], ["La", 0.6597, 0.6155, 0.6749], ["O", 0.4928, 0.1812, 0.7626], ["La", 0.367, 0.172, 0.8048], ["O", 0.4663, 0.099, 0.914], ["La", 0.0976, 0.5638, 0.7612], ["N", 0.4977, 0.0133, 0.6494], ["O", 0.1005, 0.3928, 0.7982], ["La", 0.933, 0.129, 0.8603], ["N", 0.4107, 0.9999, 0.8323], ["Si", 0.2399, 0.2313, 0.8655], ["O", 0.1866, 0.3429, 0.9585], ["O", 0.8692, 0.7243, 0.6473], ["La", 0.9783, 0.968, 0.6749], ["La", 0.9726, 0.3073, 0.6678], ["O", 0.5593, 0.5123, 0.962], ["O", 0.8656, 0.7018, 0.9645], ["La", 0.6403, 0.9791, 0.6964], ["Si", 0.4732, 0.2126, 0.9376], ["O", 0.6349, 0.8201, 0.9619], ["O", 0.766, 0.7609, 0.789], ["N", 0.4821, 0.1848, 0.6969], ["N", 0.1293, 0.0732, 0.8809], ["Si", 0.3754, 0.84, 0.8201], ["O", 0.3408, 0.852, 0.6938], ["N", 0.2029, 0.7219, 0.8118], ["O", 0.68, 0.607, 0.9025], ["N", 0.1631, 0.2409, 0.8341], ["La", 0.1263, 0.1417, 0.9285], ["La", 0.3035, 0.9852, 0.733], ["O", 0.4079, 0.7584, 0.8475], ["O", 0.3617, 0.1625, 0.6444], ["O", 0.7987, 0.5616, 0.7039], ["O", 0.3776, 0.2162, 0.8584], ["Si", 0.4935, 0.8189, 0.9503], ["La", 0.3202, 0.3069, 0.6758], ["N", 0.933, 0.3522, 0.8428], ["O", 0.5125, 0.8303, 0.9159], ["N", 0.3581, 0.7114, 0.6501]]}, "structure_after_r2scan": {"lattice_angstrom": [[9.567, 5.524, 0.0], [-9.567, 5.524, 0.0], [0.0, 0.0, 46.273]], "sites_fractional": [["Ga", 0.9995, 0.5038, 0.6057], ["Ga", 0.1725, 0.8396, 0.6054], ["Ga", 0.9909, 0.0162, 0.6064], ["Ga", 0.1725, 0.344, 0.6078], ["Ga", 0.3356, 0.6698, 0.6101], ["Ga", 0.3372, 0.1675, 0.6042], ["Ga", 0.497, 0.4955, 0.6055], ["Ga", 0.6651, 0.8339, 0.5981], ["Ga", 0.5081, 0.0074, 0.6073], ["Ga", 0.6694, 0.3345, 0.6075], ["Ga", 0.843, 0.6795, 0.6079], ["Ga", 0.8417, 0.1563, 0.6062], ["N", 0.1685, 0.6695, 0.5927], ["N", 0.3397, 0.0027, 0.5913], ["N", 0.1698, 0.1735, 0.5936], ["N", 0.3371, 0.5079, 0.5925], ["N", 0.4999, 0.8374, 0.5923], ["N", 0.5041, 0.3337, 0.5913], ["N", 0.6686, 0.6667, 0.5933], ["N", 0.8279, 0.9944, 0.5871], ["N", 0.6774, 0.17, 0.5935], ["N", 0.8316, 0.5065, 0.5933], ["N", 0.0068, 0.8484, 0.5937], ["N", 0.0017, 0.3353, 0.5929], ["Ga", 0.1673, 0.6667, 0.5508], ["Ga", 0.3341, 0.0001, 0.5499], ["Ga", 0.1671, 0.1681, 0.5508], ["Ga", 0.3331, 0.5014, 0.5508], ["Ga", 0.4973, 0.8337, 0.5499], ["Ga", 0.5011, 0.3332, 0.5499], ["Ga", 0.6672, 0.6648, 0.5499], ["Ga", 0.834, 0.0008, 0.5469], ["Ga", 0.6683, 0.167, 0.551], ["Ga", 0.8326, 0.5004, 0.5509], ["Ga", 0.0012, 0.8359, 0.551], ["Ga", 0.0005, 0.3338, 0.5508], ["N", 0.0, 0.5, 0.5364], ["N", 0.1667, 0.8333, 0.5364], ["N", 0.0, 0.0, 0.5364], ["N", 0.1667, 0.3333, 0.5364], ["N", 0.3333, 0.6667, 0.5364], ["N", 0.3333, 0.1667, 0.5364], ["N", 0.5, 0.5, 0.5364], ["N", 0.6667, 0.8333, 0.5364], ["N", 0.5, 0.0, 0.5364], ["N", 0.6667, 0.3333, 0.5364], ["N", 0.8333, 0.6667, 0.5364], ["N", 0.8333, 0.1667, 0.5364], ["Ga", 0.0, 0.5, 0.4941], ["Ga", 0.1667, 0.8333, 0.4941], ["Ga", 0.0, 0.0, 0.4941], ["Ga", 0.1667, 0.3333, 0.4941], ["Ga", 0.3333, 0.6667, 0.4941], ["Ga", 0.3333, 0.1667, 0.4941], ["Ga", 0.5, 0.5, 0.4941], ["Ga", 0.6667, 0.8333, 0.4941], ["Ga", 0.5, 0.0, 0.4941], ["Ga", 0.6667, 0.3333, 0.4941], ["Ga", 0.8333, 0.6667, 0.4941], ["Ga", 0.8333, 0.1667, 0.4941], ["N", 0.1667, 0.6667, 0.4803], ["N", 0.3333, 1.0, 0.4803], ["N", 0.1667, 0.1667, 0.4803], ["N", 0.3333, 0.5, 0.4803], ["N", 0.5, 0.8333, 0.4803], ["N", 0.5, 0.3333, 0.4803], ["N", 0.6667, 0.6667, 0.4803], ["N", 0.8333, 1.0, 0.4803], ["N", 0.6667, 0.1667, 0.4803], ["N", 0.8333, 0.5, 0.4803], ["N", 0.0, 0.8333, 0.4803], ["N", 1.0, 0.3333, 0.4803], ["Ga", 0.1667, 0.6667, 0.438], ["Ga", 0.3333, 1.0, 0.438], ["Ga", 0.1667, 0.1667, 0.438], ["Ga", 0.3333, 0.5, 0.438], ["Ga", 0.5, 0.8333, 0.438], ["Ga", 0.5, 0.3333, 0.438], ["Ga", 0.6667, 0.6667, 0.438], ["Ga", 0.8333, 1.0, 0.438], ["Ga", 0.6667, 0.1667, 0.438], ["Ga", 0.8333, 0.5, 0.438], ["Ga", 0.0, 0.8333, 0.438], ["Ga", 1.0, 0.3333, 0.438], ["N", 0.0, 0.5, 0.4241], ["N", 0.1667, 0.8333, 0.4241], ["N", 0.0, 0.0, 0.4241], ["N", 0.1667, 0.3333, 0.4241], ["N", 0.3333, 0.6667, 0.4241], ["N", 0.3333, 0.1667, 0.4241], ["N", 0.5, 0.5, 0.4241], ["N", 0.6667, 0.8333, 0.4241], ["N", 0.5, 0.0, 0.4241], ["N", 0.6667, 0.3333, 0.4241], ["N", 0.8333, 0.6667, 0.4241], ["N", 0.8333, 0.1667, 0.4241], ["Ga", 0.0, 0.5, 0.3818], ["Ga", 0.1667, 0.8333, 0.3818], ["Ga", 0.0, 0.0, 0.3818], ["Ga", 0.1667, 0.3333, 0.3818], ["Ga", 0.3333, 0.6667, 0.3818], ["Ga", 0.3333, 0.1667, 0.3818], ["Ga", 0.5, 0.5, 0.3818], ["Ga", 0.6667, 0.8333, 0.3818], ["Ga", 0.5, 0.0, 0.3818], ["Ga", 0.6667, 0.3333, 0.3818], ["Ga", 0.8333, 0.6667, 0.3818], ["Ga", 0.8333, 0.1667, 0.3818], ["N", 0.1667, 0.6667, 0.368], ["N", 0.3333, 1.0, 0.368], ["N", 0.1667, 0.1667, 0.368], ["N", 0.3333, 0.5, 0.368], ["N", 0.5, 0.8333, 0.368], ["N", 0.5, 0.3333, 0.368], ["N", 0.6667, 0.6667, 0.368], ["N", 0.8333, 1.0, 0.368], ["N", 0.6667, 0.1667, 0.368], ["N", 0.8333, 0.5, 0.368], ["N", 0.0, 0.8333, 0.368], ["N", 1.0, 0.3333, 0.368], ["H", 0.3333, 1.0, 0.346], ["H", 0.1667, 0.1667, 0.346], ["H", 0.3333, 0.5, 0.346], ["H", 0.5, 0.8333, 0.346], ["H", 0.6667, 0.6667, 0.346], ["H", 0.6667, 0.1667, 0.346], ["H", 0.8333, 0.5, 0.346], ["H", 0.0, 0.8333, 0.346], ["H", 1.0, 0.3333, 0.346], ["Ga", 0.99, 0.4989, 0.9988], ["Ga", 0.1667, 0.8301, 0.0016], ["Ga", 0.9979, 0.9946, 0.003], ["Ga", 0.1696, 0.3321, 0.9983], ["Ga", 0.3302, 0.6594, 0.0015], ["Ga", 0.3305, 0.1623, 0.9989], ["Ga", 0.5057, 0.4998, 0.9998], ["Ga", 0.6636, 0.8309, 0.0009], ["Ga", 0.4967, 0.9921, 0.0017], ["Ga", 0.6554, 0.3192, 0.999], ["Ga", 0.8319, 0.6671, 0.0039], ["Ga", 0.8331, 0.167, 0.9997], ["N", 0.1625, 0.6603, 0.0136], ["N", 0.3328, 0.9988, 0.0139], ["N", 0.1663, 0.1647, 0.0133], ["N", 0.3354, 0.4953, 0.0135], ["N", 0.4953, 0.8267, 0.0157], ["N", 0.4957, 0.3272, 0.0136], ["N", 0.6664, 0.6681, 0.0153], ["N", 0.8319, 0.9992, 0.0137], ["N", 0.6635, 0.161, 0.014], ["N", 0.8209, 0.4913, 0.0136], ["N", 0.0011, 0.8307, 0.0167], ["N", 0.0024, 0.3356, 0.0127], ["Ga", 0.1659, 0.6655, 0.056], ["Ga", 0.3334, 0.0005, 0.0561], ["Ga", 0.1676, 0.1675, 0.0558], ["Ga", 0.3337, 0.499, 0.0558], ["Ga", 0.4995, 0.8325, 0.0569], ["Ga", 0.4997, 0.3325, 0.0557], ["Ga", 0.666, 0.667, 0.0567], ["Ga", 0.8326, 0.0, 0.0561], ["Ga", 0.6665, 0.1664, 0.0561], ["Ga", 0.8314, 0.4979, 0.056], ["Ga", 0.0005, 0.8332, 0.0576], ["Ga", 0.0011, 0.3341, 0.0552], ["N", 0.0, 0.5, 0.07], ["N", 0.1667, 0.8333, 0.07], ["N", 0.0, 0.0, 0.07], ["N", 0.1667, 0.3333, 0.07], ["N", 0.3333, 0.6667, 0.07], ["N", 0.3333, 0.1667, 0.07], ["N", 0.5, 0.5, 0.07], ["N", 0.6667, 0.8333, 0.07], ["N", 0.5, 0.0, 0.07], ["N", 0.6667, 0.3333, 0.07], ["N", 0.8333, 0.6667, 0.07], ["N", 0.8333, 0.1667, 0.07], ["Ga", 0.0, 0.5, 0.1123], ["Ga", 0.1667, 0.8333, 0.1123], ["Ga", 0.0, 0.0, 0.1123], ["Ga", 0.1667, 0.3333, 0.1123], ["Ga", 0.3333, 0.6667, 0.1123], ["Ga", 0.3333, 0.1667, 0.1123], ["Ga", 0.5, 0.5, 0.1123], ["Ga", 0.6667, 0.8333, 0.1123], ["Ga", 0.5, 0.0, 0.1123], ["Ga", 0.6667, 0.3333, 0.1123], ["Ga", 0.8333, 0.6667, 0.1123], ["Ga", 0.8333, 0.1667, 0.1123], ["N", 0.1667, 0.6667, 0.1261], ["N", 0.3333, 1.0, 0.1261], ["N", 0.1667, 0.1667, 0.1261], ["N", 0.3333, 0.5, 0.1261], ["N", 0.5, 0.8333, 0.1261], ["N", 0.5, 0.3333, 0.1261], ["N", 0.6667, 0.6667, 0.1261], ["N", 0.8333, 1.0, 0.1261], ["N", 0.6667, 0.1667, 0.1261], ["N", 0.8333, 0.5, 0.1261], ["N", 0.0, 0.8333, 0.1261], ["N", 1.0, 0.3333, 0.1261], ["Ga", 0.1667, 0.6667, 0.1684], ["Ga", 0.3333, 1.0, 0.1684], ["Ga", 0.1667, 0.1667, 0.1684], ["Ga", 0.3333, 0.5, 0.1684], ["Ga", 0.5, 0.8333, 0.1684], ["Ga", 0.5, 0.3333, 0.1684], ["Ga", 0.6667, 0.6667, 0.1684], ["Ga", 0.8333, 1.0, 0.1684], ["Ga", 0.6667, 0.1667, 0.1684], ["Ga", 0.8333, 0.5, 0.1684], ["Ga", 0.0, 0.8333, 0.1684], ["Ga", 1.0, 0.3333, 0.1684], ["N", 0.0, 0.5, 0.1822], ["N", 0.1667, 0.8333, 0.1822], ["N", 0.0, 0.0, 0.1822], ["N", 0.1667, 0.3333, 0.1822], ["N", 0.3333, 0.6667, 0.1822], ["N", 0.3333, 0.1667, 0.1822], ["N", 0.5, 0.5, 0.1822], ["N", 0.6667, 0.8333, 0.1822], ["N", 0.5, 0.0, 0.1822], ["N", 0.6667, 0.3333, 0.1822], ["N", 0.8333, 0.6667, 0.1822], ["N", 0.8333, 0.1667, 0.1822], ["Ga", 0.0, 0.5, 0.2245], ["Ga", 0.1667, 0.8333, 0.2245], ["Ga", 0.0, 0.0, 0.2245], ["Ga", 0.1667, 0.3333, 0.2245], ["Ga", 0.3333, 0.6667, 0.2245], ["Ga", 0.3333, 0.1667, 0.2245], ["Ga", 0.5, 0.5, 0.2245], ["Ga", 0.6667, 0.8333, 0.2245], ["Ga", 0.5, 0.0, 0.2245], ["Ga", 0.6667, 0.3333, 0.2245], ["Ga", 0.8333, 0.6667, 0.2245], ["Ga", 0.8333, 0.1667, 0.2245], ["N", 0.1667, 0.6667, 0.2383], ["N", 0.3333, 1.0, 0.2383], ["N", 0.1667, 0.1667, 0.2383], ["N", 0.3333, 0.5, 0.2383], ["N", 0.5, 0.8333, 0.2383], ["N", 0.5, 0.3333, 0.2383], ["N", 0.6667, 0.6667, 0.2383], ["N", 0.8333, 1.0, 0.2383], ["N", 0.6667, 0.1667, 0.2383], ["N", 0.8333, 0.5, 0.2383], ["N", 0.0, 0.8333, 0.2383], ["N", 1.0, 0.3333, 0.2383], ["H", 0.3333, 1.0, 0.2604], ["H", 0.1667, 0.1667, 0.2604], ["H", 0.3333, 0.5, 0.2604], ["H", 0.5, 0.8333, 0.2604], ["H", 0.6667, 0.6667, 0.2604], ["H", 0.6667, 0.1667, 0.2604], ["H", 0.8333, 0.5, 0.2604], ["H", 0.0, 0.8333, 0.2604], ["H", 1.0, 0.3333, 0.2604], ["Si", 0.4616, 0.8365, 0.7577], ["O", 0.9489, 0.495, 0.96], ["O", 0.5102, 0.7418, 0.7391], ["La", 0.3091, 0.6159, 0.7009], ["O", 0.6017, 0.3103, 0.8194], ["O", 0.6544, 0.5056, 0.7572], ["O", 0.226, 0.4643, 0.7413], ["O", 0.0037, 0.8315, 0.917], ["O", 0.186, 0.3689, 0.6473], ["O", 0.4898, 0.4752, 0.6443], ["Si", 0.9005, 0.4289, 0.8734], ["La", 0.0123, 0.6659, 0.6793], ["O", 0.1929, 0.2499, 0.7784], ["N", 0.9795, 0.697, 0.7724], ["La", 0.1946, 0.5496, 0.8444], ["O", 0.8505, 0.159, 0.8091], ["La", 0.8419, 0.7611, 0.7421], ["La", 0.6738, 0.3376, 0.7285], ["O", 0.0626, 0.5134, 0.7048], ["O", 0.9205, 0.0055, 0.7528], ["O", 0.7527, 0.8542, 0.6938], ["O", 0.6415, 0.2979, 0.6468], ["La", 0.2949, 0.9838, 0.8733], ["O", 0.7861, 0.2849, 0.8907], ["Si", 0.4969, 0.167, 0.6607], ["La", 0.7762, 0.5421, 0.8015], ["N", 0.3612, 0.5, 0.809], ["O", 0.6741, 0.5932, 0.843], ["N", 0.8402, 0.3575, 0.7757], ["La", 0.024, 0.3776, 0.9341], ["N", 0.4857, 0.8554, 0.7937], ["O", 0.978, 0.4976, 0.6446], ["La", 0.5954, 0.3857, 0.8655], ["O", 0.0557, 0.4845, 0.8876], ["O", 0.7962, 0.9164, 0.8479], ["La", 0.4415, 0.5051, 0.7576], ["O", 0.4514, 0.5008, 0.7046], ["N", 0.1677, 0.9695, 0.7883], ["La", 0.5824, 0.7288, 0.8245], ["O", 0.2, 0.8461, 0.6456], ["La", 0.6791, 0.081, 0.925], ["O", 0.8488, 0.5392, 0.8816], ["Si", 0.2061, 0.3532, 0.8048], ["O", 0.1441, 0.8262, 0.9627], ["Si", 0.9124, 0.3292, 0.8053], ["Si", 0.0916, 0.801, 0.7998], ["La", 0.8683, 0.7738, 0.8726], ["O", 0.2989, 0.778, 0.7477], ["O", 0.8047, 0.1945, 0.7075], ["Si", 0.0076, 0.8274, 0.9515], ["O", 0.0061, 0.9679, 0.9636], ["O", 0.5495, 0.9961, 0.7439], ["La", 0.0073, 0.2305, 0.7418], ["O", 0.6144, 0.2703, 0.9574], ["O", 0.2531, 0.3478, 0.8905], ["La", 0.9569, 0.9818, 0.8011], ["O", 0.0864, 0.1991, 0.6978], ["O", 0.3513, 0.6647, 0.961], ["N", 0.9133, 0.0916, 0.6391], ["O", 0.9227, 0.1423, 0.9107], ["La", 0.7494, 0.5127, 0.9338], ["La", 0.6136, 0.1237, 0.7936], ["La", 0.4474, 0.538, 0.9235], ["O", 0.0626, 0.8744, 0.7081], ["Si", 0.3469, 0.8554, 0.6579], ["O", 0.4983, 0.3429, 0.9165], ["O", 0.9857, 0.7859, 0.8279], ["O", 0.3347, 0.1607, 0.958], ["O", 0.8307, 0.1856, 0.9609], ["O", 0.4863, 0.955, 0.9624], ["La", 0.6546, 0.6197, 0.6751], ["O", 0.4724, 0.1851, 0.7614], ["La", 0.3519, 0.1799, 0.8034], ["O", 0.4587, 0.0974, 0.9131], ["La", 0.0888, 0.5723, 0.7602], ["N", 0.4945, 0.0135, 0.6491], ["O", 0.0842, 0.4003, 0.7971], ["La", 0.9071, 0.1438, 0.8616], ["N", 0.4083, 0.008, 0.8306], ["Si", 0.2181, 0.2288, 0.8649], ["O", 0.1813, 0.3346, 0.9582], ["O", 0.8652, 0.7265, 0.647], ["La", 0.9734, 0.9746, 0.6762], ["La", 0.9695, 0.3104, 0.6682], ["O", 0.553, 0.5101, 0.962], ["O", 0.8609, 0.7002, 0.9645], ["La", 0.6309, 0.9796, 0.6982], ["Si", 0.4706, 0.2122, 0.9371], ["O", 0.6317, 0.8285, 0.9619], ["O", 0.7448, 0.76, 0.7891], ["N", 0.4738, 0.1845, 0.6962], ["N", 0.1114, 0.0625, 0.877], ["Si", 0.3663, 0.8441, 0.8195], ["O", 0.3372, 0.8528, 0.6933], ["N", 0.193, 0.73, 0.8115], ["O", 0.6598, 0.6161, 0.9034], ["N", 0.1401, 0.2587, 0.8359], ["La", 0.1174, 0.1256, 0.9258], ["La", 0.2994, 0.9915, 0.7321], ["O", 0.3944, 0.7631, 0.8475], ["O", 0.3582, 0.1632, 0.6439], ["O", 0.7942, 0.567, 0.7036], ["O", 0.361, 0.2248, 0.8563], ["Si", 0.4836, 0.8134, 0.9505], ["La", 0.3189, 0.3063, 0.6768], ["N", 0.9172, 0.4002, 0.8382], ["O", 0.4999, 0.8218, 0.9161], ["N", 0.3588, 0.7124, 0.6496]]}, "definitions": "The barrier for holes is the channel's valence edge less the insulator's, and that for electrons is the insulator's conduction edge less the channel's. By our own rule, the glass's valence edge passes over one filled level for every 20 anions, which in oxides usually puts it 0.2 to 0.7 eV under the highest, and with nitrogen can put it further. Its conduction edge passes over up to as many empty levels that are spread over fewer than ten atoms.", "run_times": ["r²SCAN and HSE06 on the channel's crystal (4 atoms): 11 s on 16 vCPUs (Intel Xeon).", "melt, quench and vibrations of the glass with PET-MAD, 6 runs (100 atoms): 1,238 to 1,759 s each on 4 vCPUs (AMD EPYC).", "r²SCAN relaxation of the glass in the DFT code, 6 runs (100 atoms): 263 to 801 s each on 16 vCPUs (Intel Xeon).", "levels of the glass in the DFT code, once with HSE06 and twice with dielectric-dependent PBE0, 6 runs (100 atoms): 248 to 489 s each on 16 vCPUs (AMD EPYC, Intel Xeon).", "melt and quench of the insulator on the channel with PET-MAD, 10 runs (276 atoms): 1,114 to 1,629 s each on 16 vCPUs (AMD EPYC).", "r²SCAN relaxation of the stack in the DFT code, 10 runs (366 atoms): 523 to 2,220 s each on 16 vCPUs (Intel Xeon)."]}